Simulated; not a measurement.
{"formula": "InTe", "space_group": "I4/mcm", "property": "band gap", "method": {"name": "HSE06, without phonons or spin–orbit coupling, but for the values that name the coupling", "program": "dft"}, "notes": ["HSE06's band edges were sought on its k-mesh, at points where the ground state's bands lie at or near their edges, and where its own levels pointed to a narrower gap. So a place that symmetry doesn't fix is usually taken from those bands, and is only rough.", "The change that spin–orbit coupling makes to the gap is from HSE06 made self-consistent with it.", "Coordinates of k are in the reciprocal axes of the conventional cell.", "The remaining notes are on the crystal's structure and ground state.", "A real form can lie above another if it is made at high pressure or temperature. DFT can also misrank two forms, as r²SCAN puts rutile above anatase, and hcp Co above bcc."], "caution": "Some of these results are doubtful; see the notes after them.", "values": {"band_gap_eV": 0.14, "gap_type": "indirect", "valence_top_at": "zone-boundary point k = (1, 0, 0)", "conduction_bottom_at": "near k = (0.5, 0.5, 0.26)", "least_direct_gap_eV": 0.2, "least_direct_gap_at": "near k = (1, 0, 0.12)", "band_gap_with_spin_orbit_eV": 0.15, "least_direct_gap_with_spin_orbit_eV": 0.19}, "measured": ["Measured: band gap 0.4 eV (tetragonal TlSe-type, 77 K, scanning tunnelling spectroscopy).", "Measured: band gap 0.22 eV (polycrystal, optical absorption)."], "structure": {"cell": {"a": 8.464, "c": 7.158}, "sites": [["In", "4a", 0, 0, 0.25], ["In", "4b", 0, 0.5, 0.25], ["Te", "8h", 0.1827, 0.6827, 0]], "relaxed_in": "r²SCAN+rVV10", "starting_structure": "a calculated one from the Materials Project"}, "ground_state": {"method": "r²SCAN+rVV10", "program": "dft", "energy_above_hull_meV_per_atom": 67, "band_gap_eV": 0.0, "band_gap_with_spin_orbit_eV": 0.0, "magnetic_order": "none"}, "notes_on_the_results": {"notes": ["In so narrow a gap the coupling may have inverted the bands, which this calculation doesn't check.", "The remaining notes are on the crystal's structure and ground state.", "The crystal lies 67 meV per atom above another structure of this formula, one built by analogy with a form of InSe, in space group R3m.", "The ground state's bands, in r²SCAN+rVV10, touch or overlap only slightly, and that functional can close a real gap."], "on_the_method": {"known_error": "In our tests on 27 semiconductors to which it gave under 1 eV, HSE06 missed the measured gap by 0.2 eV on average."}}, "run_times": {"this_property": ["HSE06 single point with band energies, 7 runs (8 atoms): from 45 s (45 k-points, bands at 4 k-points) to 2.2 min (4×4×4 k-mesh, bands at 10 k-points) on 16 vCPUs, summing to 11 min.", "HSE06+SOC single point with band energies, 3 runs (8 atoms, 45 k-points): from 2.4 min (bands at 3 k-points) to 7.1 min (bands at 10 k-points) on 32 vCPUs (AMD EPYC), summing to 16 min.", "Together these used 11 vCPU-hours."]}}